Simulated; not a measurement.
{"formula": "Li3MnAmN3", "space_group": "R-3", "property": "relaxed structure and formation energy", "method": {"name": "r²SCAN", "program": "dft", "known_error": "On compounds of Pa to Cm in our tests, with or without rVV10, it missed over 50 measured formation enthalpies by 0.07 to 0.08 eV per atom and 147 volumes by 2.2% on average."}, "notes": ["DFT took every step of the relaxation. No distortion of lower symmetry was looked for, except any that an order of spins or orbitals brings, so the crystal may be unstable against one.", "The values with spin–orbit coupling rest on a further run, with no atom moved and the spins started along c. All the others leave it out. With Pa to Cm we haven't tested the coupling's effect on the formation energy against measurement, and it can differ much between functionals and between programs.", "The hull is built from a list of measured and predicted phases of these elements, in the same method. Most of those were relaxed by a learned potential and then loosely by DFT, which in a few left the potential's cell as it was.", "In our tests the cohesive energies of 22 transition metals missed by 0.4 eV per atom on average, and a compound carries its elements' errors in proportion.", "In our tests the cohesive energies of Th to Cm missed by up to 1 eV per atom.", "The density takes Am's mass number as 243.", "Our list of phases has no other structure of this formula, so none was compared.", "Nearly all the compounds of Am from which the hull is built are copies of like elements' compounds, so a missing competing phase is likelier than usual.", "A partly filled 5f shell has several states in r²SCAN, and a calculation can end in one that is up to 0.1 eV per atom above the lowest, with another gap and another ranking of the magnetic orders. In our tests against measurement, r²SCAN bound trivalent americium too weakly, by about 0.8 eV for each Am atom, and tetravalent by 0.4. So it can make americium divalent where it really isn't.", "The moments on americium are the spins alone, without the orbital moment. In trivalent americium, the usual kind, the orbital moment cancels the spin, so americium may really have no moment.", "Americium has no stable isotope, so this crystal is radioactive.", "Its two gaps alone don't show whether spin–orbit coupling has inverted the bands.", "With spin–orbit coupling a gap in r²SCAN is usually too narrow, unless the bands are inverted, so it needn't be nearer the real one than the gap without.", "r²SCAN can choose the wrong magnetic order, or give one to a crystal that really has none."], "values": {"formation_energy_eV_per_atom": -0.777, "energy_above_hull_meV_per_atom": 35, "cohesive_energy_eV_per_atom": 3.85, "band_gap_eV": 0.32, "gap_is_direct": false, "least_direct_gap_eV": 0.38, "density_g_per_cm3": 6.73, "volume_Å3_per_atom": 11.12, "magnetic_order": "antiferromagnetic", "kind_of_order_is_decided_in_this_method": true, "net_moment_μB_per_formula_unit": 0.0, "formation_energy_with_spin_orbit_eV_per_atom": -0.786, "band_gap_with_spin_orbit_eV": 0.19, "dimensions_of_bonding": 3, "is_polar": false, "nearest_neighbours_Å": {"Mn–N": 1.8, "Li–N": 2.0, "Am–N": 2.42}, "neighbours": {"Li": "4 N at 2.00 to 2.20 Å [LiN₄, with angles of 89 to 121°]", "Mn": "3 N at 1.80 Å and 1 Mn at 2.37 Å [MnN₃, with angles of 113°]", "Am": "6 N (3 at 2.42 and 3 at 2.80 Å), 6 Li (3 at 2.95 and 3 at 3.16 Å) and 3 Am at 3.34 Å [AmN₆ octahedron, uneven bonds, angles 79 to 101°]", "N": "1 Mn at 1.80 Å, 4 Li at 2.00 to 2.20 Å and 2 Am at 2.42 and 2.80 Å"}, "shortest_distances_of_other_pairs_Å": {"Li–Li": 2.36, "Li–Mn": 2.52, "Mn–Am": 3.44}, "lowest_mixture_of_other_formulas": [{"formula": "Li7MnN4", "space_group": "P-43n", "share_of_atoms": 0.643, "formation_energy_eV_per_atom": -0.674}, {"formula": "AmN", "space_group": "Fm-3m", "share_of_atoms": 0.155, "formation_energy_eV_per_atom": -1.298, "structure_is_by_analogy": true}, {"formula": "MnAm2N3", "space_group": "Immm", "share_of_atoms": 0.143, "formation_energy_eV_per_atom": -1.113, "structure_is_by_analogy": true}, {"formula": "Mn4N", "space_group": "Pm-3m", "share_of_atoms": 0.059, "formation_energy_eV_per_atom": -0.31, "structure_is_from": "the Materials Project"}], "energy_above_that_mixture_meV_per_atom": 35}, "structure": {"cell": {"a": 5.731, "c": 18.764}, "sites": [["Li", "18f", 0.0318, 0.3947, 0.3691], ["Mn", "6c", 0, 0, 0.4368], ["Am", "6c", 0, 0, 0.154], ["N", "18f", 0.0121, 0.3087, 0.5884]], "relaxed_in": "r²SCAN", "before_relaxation": {"source": "a guess, made by putting other elements into another crystal's structure, with its cell estimated from like compounds, by learned potentials and a fit to DFT's volumes", "space_group": "R-3", "cell": {"a": 5.715, "c": 18.608}, "sites": [["Li", "18f", 0.0235, 0.3901, 0.3693], ["Mn", "6c", 0, 0, 0.4361], ["Am", "6c", 0, 0, 0.1621], ["N", "18f", 0.0063, 0.3028, 0.5878]]}}, "notes_on_the_results": {"notes": ["Through its 4 N, Li shares edges with 3 Li, 1 Mn and 2 Am, and corners with 6 Li (Li–N–Li 89 to 123°), 2 Mn and 4 Am. Through its 3 N, Mn shares edges with 3 Li, and corners with 6 Li and 6 Am. Through its 6 N, Am shares edges with 6 Li and 3 Am, and corners with 12 Li and 6 Mn.", "The formation energy is relative to bcc Li, antiferromagnetic δ-Mn (lower in r²SCAN than its usual form), distorted double hcp Am (antiferromagnetic in r²SCAN, unlike the real metal) and N₂ molecules.", "The relaxed crystal is itself among the listed phases, one built by analogy with a form of Li₃SrMnN₃.", "Against the structure on which the magnetic orders were first compared, the lowest one's relaxation shifts atoms by up to 0.10 Å.", "The band gap is indirect, from a point near k = (0.66, −0.34, 0.4) to a point near k = (0.1, 0.35, 0.31). The least direct gap lies at the zone-boundary point k = (0, 0.5, 1). r²SCAN puts the filled 5f levels of americium too high and the empty ones too low, so the real gap may be much wider than r²SCAN's. Here k is in the reciprocal axes of the conventional cell."]}, "run_times": {"relaxation_and_ground_state": ["r²SCAN single point (16 atoms, 4×4×4 k-mesh, spin-polarised): 41 s on 4 vCPUs (Intel Xeon).", "r²SCAN single point, 30 runs (spin-polarised): from 12 s (16 atoms, 200 k-points, light settings) to 5.6 min (64 atoms, 64 k-points, light settings) on 16 vCPUs (Intel Xeon), summing to 28 min.", "r²SCAN relaxation, 7 runs (spin-polarised): from 65 s (16 atoms, 100 k-points, 8 steps) to 8.7 min (32 atoms, 120 k-points, 9 steps) on 16 vCPUs, summing to 27 min.", "r²SCAN single point with band energies, 4 runs (16 atoms, 242 k-points, spin-polarised): from 44 s (bands at 38 k-points) to 91 s (bands at 105 k-points) on 16 vCPUs (Intel Xeon), summing to 4.1 min.", "r²SCAN single point with band energies (16 atoms, 81 k-points, bands at 12 k-points, spin-polarised): 82 s on 4 vCPUs (Intel Xeon).", "r²SCAN+SOC single point with band energies, 2 runs (16 atoms, 81 k-points): 2.2 min (bands at 12 k-points) and 11 min (with a search for the band edges over many further k-points) on 16 vCPUs (Intel Xeon).", "Together these used 20 vCPU-hours."]}}